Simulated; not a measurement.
{"step": "N(CH3)2* + N2H4* → HN(CH3)2* + NH2NH*", "face": "β-Mo₂N(001)", "about": "Part of a network of reactions for the thermal atomic layer deposition of Mo2N on itself. The slab was cut from the crystal at rev-vdW-DF2's lattice (a = 4.244, c = 7.987 Å), and is 10.3 Å thick, with its lowest 67% of atoms held and Mo and N outermost. In rev-vdW-DF2 it had the lowest surface energy of 12 endings with the film's own formula, of 8 low-index faces that aren't polar, each in its smallest cell. In rev-vdW-DF2's tests of this slab with Cl, CO and an adatom, a finer k-mesh than the energies' moved an energy of adsorption by up to 0.03 eV (1.3%), a wider cell (where the site was the same) by 0.01 eV (0.4%), and more held layers by 0.01 eV (0.6%), where the percentages are of those energies' mean size. In rev-vdW-DF2 3.5% of the bulk crystal's phonon modes are imaginary, down to 125i cm⁻¹, so it may distort, though this slab didn't. By that functional's static energies this ending would take up more N wherever the film is stable, so a lone fragment here binds to a face that would probably be partly covered. Vibrations are taken on a rigid slab, so by the reduced mass the stretch of a bond to one of its N, other than H's, can be a quarter or more too low. The film is taken to be this form of the crystal, though it may grow in another, or be amorphous.", "method": "Plane-wave PAW DFT in our DFT code. rev-vdW-DF2 made the structures and vibrations, from starts that learned potentials proposed, and r²SCAN+rVV10, optB88-vdW and RPBE are single points on those structures. optB88-vdW is close kin to rev-vdW-DF2, so their agreement shows little, and RPBE has no dispersion, so it binds large fragments too weakly. A star marks what is adsorbed. Each fragment is alone in its cell on a clean face, where a film that grows is crowded and rough. Energies are electronic, with no zero-point energy unless they say so. The slab is Mo72N36, with its lowest 72 atoms held, in a cell of 1.08 nm² by 27.5 Å, with a dipole correction. Its k-mesh is 2×2 shifted for structures and 3×3 shifted for energies, which are extrapolated from a Gaussian smearing of 0.2 eV. Each energy had a search for lower electronic states. rev-vdW-DF2's also tested for a magnet, and the other methods have spin only where it found one. Wavenumbers are with the slab held still, so by the reduced mass the stretch of a bond to one of its atoms is too low, by up to about half where that atom is much the lighter. Reactants and products are each at their lowest found, and apart, from runs that aren't among those timed here. Atoms count as bonded within 1.22 times the sum of their covalent radii plus 0.1 Å, and hollows of different stacking aren't told apart.", "search": "The learned potential PET-MAD began 18 scans and 40 guesses with the bonds half made, and refined the lowest, which it also tried at 24 other places. Another learned potential climbed from 32 copies of the lowest tops. DFT tried 2 of the lowest paths, and a lower one may exist. Moves between sites and conformers are taken to be faster than the step. One calculator jumped between all these structures, which is the likely cause of any warning on its trajectory's energy.", "known_errors": ["Against 15 barriers of small molecules on Ru, Rh, Ir and NiAl, derived from measurements (three are those of functionals that match molecular beams, one of them RPBE), the mean absolute error was 0.41 eV (46% of the mean size) in rev-vdW-DF2, 0.50 (55%) in r²SCAN+rVV10, 0.35 (39%) in optB88-vdW and 0.16 (18%) in RPBE. On average rev-vdW-DF2 put the 7 from the gas 0.56 eV (77%) too low, the 5 splittings on the surface 0.29 eV (31%) too low and the 3 recombinations 0.28 eV (22%) too high. In rev-vdW-DF2, 29 differences between them of over 0.2 eV (0.87 on average) were 58% off, and 86% had the right sign. So rev-vdW-DF2 missed our pass mark (0.2 eV and 25%, with differences under 50% off and 85% right in sign). RPBE met it. Trends between faces are barely tested. No measured case had a halogen, a precursor or a large ligand, or was on Mo or a silicide.", "A random 162 steps were searched again on PET-MAD alone, about three times as hard and from another seed. In rev-vdW-DF2 its top was over 0.1 eV lower (about 14% of a typical barrier) in 24, and that much higher in 11. Only 10 of the lower ones were converged saddles that lead to the products, and those were at most 0.5 eV lower.", "As a test of the program alone, VASP made r²SCAN+rVV10 single points on the same structures for 1099 steps of smaller fragments without spin. Its barriers differed from our DFT code's by a mean 0.004 eV (0.6% of their mean size), and by at most 0.03."], "outcome": "The top is a saddle that was converged on DFT's forces, with a negative curvature along its mode. DFT relaxations from its two sides gave the structures before and after it. Those could stop at 0.05 eV/Å, so either may be a shelf and no true minimum.", "top_above_the_reactants_eV": {"rev-vdW-DF2": -0.19, "r²SCAN+rVV10": -0.23, "optB88-vdW": -0.22, "RPBE": -0.27, "range": "0.08 eV, 35% of their mean size (0.04 eV without RPBE)"}, "reaction_energy_eV": {"rev-vdW-DF2": -0.59, "r²SCAN+rVV10": -0.6, "optB88-vdW": -0.62, "RPBE": -0.66, "range": "0.07 eV, 11% of their mean size (0.03 eV without RPBE)", "signs": "agree"}, "rates": {"about": "By transition-state theory, at kT/h over the highest in free energy of the top and the two sides, with no tunnelling, diffusion or count of equivalent paths. Where two fragments meet, a constant is per site, and is to be multiplied by both coverages. The adsorbate's atoms vibrate harmonically on a rigid slab, with imaginary modes and those under 50 cm⁻¹ raised to that, which understates the entropy of what is loosely bound.", "°C": [200, 300, 400], "forward": "In every method its free energy only falls, so it's at the theory's ceiling of kT/h, about 1e13 per s.", "backward": {"rev-vdW-DF2_zero_point_change_to_the_top_eV": -0.15, "rev-vdW-DF2_prefactor_over_the_top_at_300_°C_per_s": "3.0e+12", "log10_rate_constant_per_s": {"rev-vdW-DF2": [6.9, 8.0, 8.8], "r²SCAN+rVV10": [6.8, 8.0, 8.8], "optB88-vdW": [6.6, 7.8, 8.6], "RPBE": [6.2, 7.5, 8.3], "range": [0.7, 0.5, 0.5], "range_without_RPBE": [0.3, 0.2, 0.2]}}}, "in_rev-vdW-DF2": {"apart": {"N(CH3)2*": "N to 2 Mo", "N2H4*": "N to 1 Mo (×2)", "HN(CH3)2*": "N to 1 Mo", "NH2NH*": "N to 2 Mo; N to 1 Mo"}, "along_the_path": {"before": {"eV_against_the_top_on_the_structures_mesh": -0.01, "parting_N10–H11_Å": 1.11, "forming_N5–H11_Å": 1.62, "bonded": "N to 1 Mo (×3)"}, "top": {"eV_against_the_top_on_the_structures_mesh": 0.0, "parting_N10–H11_Å": 1.2, "forming_N5–H11_Å": 1.44, "bonded": "N to 1 Mo (×3)"}, "after": {"eV_against_the_top_on_the_structures_mesh": -0.24, "parting_N10–H11_Å": 1.77, "forming_N5–H11_Å": 1.06, "bonded": "N to 1 Mo (×3)"}}, "at_the_top": {"bonds_to_the_slab_Å": {"N5–Mo(s)": [2.16], "N10–Mo(s)": [2.23], "N13–Mo(s)": [2.29]}, "own_bonds_Å": {"C1–N5": 1.46, "N5–C6": 1.46, "N10–H11": 1.2, "N10–N13": 1.47}, "bader_charge_e": -0.49, "bader_charges_e": {"C1": 0.31, "N5": -1.08, "C6": 0.33, "N10": -0.77, "N13": -0.73}, "work_function_eV": {"clean": 4.15, "with_it": 3.2}, "d_band_centre_of_the_bonded_atoms_when_clean_eV": -0.32, "largest_move_of_a_slab_atom_Å": 0.14, "wavenumbers_cm-1": "504i 69 110 134 163 203 223 250 273 283 303 351 445 483 528 687 787 881 931 1021 1061 1093 1114 1123 1187 1194 1296 1372 1400 1406 1424 1430 1442 1481 1558 1652 2834 2847 2888 2890 2894 2940 3295 3323 3375", "structure_Å": "C1 0.00 0.00 2.71; H2 0.36 -0.11 3.76; H3 0.59 0.81 2.24; H4 -1.06 0.32 2.75; N5 0.16 -1.25 1.96; C6 -0.49 -2.33 2.69; H7 -1.59 -2.24 2.70; H8 -0.26 -3.31 2.21; H9 -0.14 -2.37 3.74; N10 2.73 -1.80 1.79; H11 1.57 -1.55 1.95; H12 3.30 -1.33 2.50; N13 2.92 -3.25 1.91; H14 3.86 -3.43 2.28; H15 2.24 -3.64 2.58; Mo(s) -0.02 -1.15 -0.18; Mo(s) 3.02 -1.20 -0.33; Mo(s) 2.98 -4.09 -0.22"}}, "notes": ["In rev-vdW-DF2, r²SCAN+rVV10, optB88-vdW, RPBE the top lies below the reactants or the products, so the barrier is only the rise to the higher of those."], "notes_on_the_results": {"doubts": ["The minimum just before the top, with the reactants side by side, lies 0.20 eV below them apart, so the barrier from there is that much higher."]}, "run_times": ["a search for a fragment's poses with the learned potential PET-MAD (117 atoms): 892 s on 16 vCPUs (Intel Xeon).", "a search for a step's saddles with the learned potential PET-MAD (123 atoms): 1,537 s on 16 vCPUs (AMD EPYC).", "rev-vdW-DF2 search for a saddle and its ends in our DFT code, with the learned potential PET-MAD choosing the steps, 2 runs (123 atoms): 617 to 777 s each on 16 vCPUs (AMD EPYC).", "rev-vdW-DF2 relaxation of a slab in our DFT code (108 atoms): 56 s on 16 vCPUs (AMD EPYC).", "rev-vdW-DF2 single point on a slab in our DFT code, with a search for lower electronic states, 3 runs (108 to 123 atoms): 31 to 1,487 s each on 16 vCPUs (AMD EPYC, Intel Xeon).", "r²SCAN+rVV10 single point on a slab in our DFT code, with a search for lower electronic states, 2 runs (108 to 123 atoms): 227 to 412 s each on 16 vCPUs (AMD EPYC).", "optB88-vdW single point on a slab in our DFT code, with a search for lower electronic states, 2 runs (108 to 123 atoms): 80 to 95 s each on 16 vCPUs (Intel Xeon).", "RPBE single point on a slab in our DFT code, with a search for lower electronic states, 2 runs (108 to 123 atoms): 63 to 122 s each on 16 vCPUs (AMD EPYC, Intel Xeon).", "searches for saddles and their ends with a learned potential, and not DFT (123 atoms): 17 s on one shared H100.", "rev-vdW-DF2 force constants of an adsorbate by finite differences in our DFT code, 3 runs (123 atoms): 717 to 2,133 s each on 16 vCPUs (AMD EPYC, Intel Xeon)."]}